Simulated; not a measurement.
{"formula": "LaNbO4", "space_group": "I4_1/a", "property": "dielectric response", "method": {"name": "r²SCAN perturbation theory, at 0 K", "program": "dft", "known_error": "In our tests against measurements, in r²SCAN, electronic permittivities under 5, in transition metals' compounds, were typically 10% off (4 crystals), and static ones under 20 were 4% off (85, mostly measured at room temperature)."}, "notes": ["The indices and the reflectance, at normal incidence, hold well below the gap and above the vibrations, and the polarisability is by Clausius and Mossotti's relation. A single permittivity is a mean over directions, and the single index and the reflectance follow from the mean electronic permittivity. The principal indices are listed lowest first, and the birefringence is their spread.", "Tensors have x along a and y in the plane of a and b, and a Born tensor is that of the atom at its site's listed position, with a row for each direction of the field.", "The listed frequencies are harmonic, at Γ and transverse, with each degenerate set given once. Stability away from Γ wasn't calculated.", "The remaining notes are on the crystal's structure and ground state.", "In a wide-gap oxide of Ti, V, Nb, Ta, Mo or W, the gap in r²SCAN is typically 0 to 15% below the measured edge of absorption, by our tests."], "values": {"static_permittivity": 16.8, "electronic_permittivity": 4.33, "ionic_permittivity": 12.4, "refractive_index": 2.08, "principal_refractive_indices": [2.047, 2.096, 2.096], "birefringence": 0.049, "reflectance_below_the_gap": 0.123, "electronic_polarisability_Å3_per_formula_unit": 10.7, "static_permittivity_tensor": [[18.4, 0, 0], [0, 18.4, 0], [0, 0, 13.6]], "electronic_permittivity_tensor": [[4.39, 0, 0], [0, 4.39, 0], [0, 0, 4.19]], "born_charges_e": [{"site": "La", "mean": 4.6, "tensor": [[4.68, -0.23, 0], [0.23, 4.68, 0], [0, 0, 4.45]]}, {"site": "Nb", "mean": 5.08, "tensor": [[5.21, 0.25, 0], [-0.25, 5.21, 0], [0, 0, 4.83]]}, {"site": "O", "mean": -2.42, "tensor": [[-2.16, 0.94, -0.39], [0.95, -2.78, 0.92], [-0.29, 0.96, -2.32]]}], "infrared_active_frequencies_cm-1": [130, 150, 181, 204, 314, 417, 639, 646], "permittivity_that_each_adds": [4.0, 0.47, 2.77, 1.73, 0.97, 0.34, 0.6, 1.57], "other_optical_frequencies_cm-1": [88, 122, 164, 170, 217, 253, 293, 305, 324, 385, 388, 479, 662, 696, 802, 807], "highest_polar_longitudinal_frequency_cm-1": 822}, "measured": ["Measured on LaNbO4 (C2/c): highest zone-centre phonon 803 cm⁻¹ (at room temperature, by Raman spectroscopy, on a polycrystal).", "Measured on LaNbO4 (monoclinic fergusonite, C2/c): highest zone-centre phonon 803.4 cm⁻¹ (powder, 300 K, Raman spectroscopy).", "Measured on LaNbO4 (C2/c): refractive index 2.087 (at 589 nm, least principal value).", "Measured on LaNbO4 (C2/c): refractive index 2.105 (at 589 nm, middle principal value).", "Measured on LaNbO4 (C2/c): static permittivity 20 (ceramic, microwave frequency).", "Measured on LaNbO4 (phase not stated): static permittivity 19.3 (ceramic, sintered at 1250 C).", "Measured on LaNbO4 (C2/c): static permittivity 19.3 (ceramic, microwave frequency)."], "structure": {"origin_choice": 2, "cell": {"a": 5.406, "c": 11.625}, "sites": [["La", "4a", 0, 0.25, 0.125], ["Nb", "4b", 0, 0.25, 0.625], ["O", "16f", 0.1609, 0.0067, 0.7109]], "relaxed_in": "r²SCAN", "starting_structure": "a calculated one from the Materials Project"}, "ground_state": {"method": "r²SCAN", "program": "dft", "energy_above_hull_meV_per_atom": 0, "magnetic_order": "none"}, "notes_on_the_results": {"notes": ["Of the 12.4 that the ions add to the mean permittivity, 4.00 comes from the vibration at 130 cm⁻¹ (kinetic energy 90% O), 2.77 from that at 181 cm⁻¹ (46% La, 33% Nb and 21% O) and 1.73 from that at 204 cm⁻¹ (88% O). The polar vibrations' mean frequency, weighted by what each adds and taken over inverse squares, is 176 cm⁻¹.", "The lowest optical vibration's kinetic energy is 65% Nb, 24% O and 10% La, and the highest one's 100% O.", "The structure's symmetry forbids piezoelectricity."]}, "run_times": {"this_property": ["r²SCAN DFPT Γ-point phonons, permittivity and Born charges with their ground state (12 atoms, 75 k-points): 65 s on 16 vCPUs (AMD EPYC)."]}}